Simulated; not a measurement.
{"formula": "Ba2CrH7", "space_group": "C2/c", "property": "band gap", "method": {"name": "HSE06, without phonons or spin–orbit coupling", "program": "dft", "known_error": "In our tests on 44 magnetic insulators of 3d metals, HSE06 missed the measured gap, mostly an edge of absorption, by 0.7 eV on average, and was usually too wide."}, "notes": ["Whether the gap is direct is judged in the zone of the magnetic cell, which is twice as large as the crystal's primitive cell and folds its bands.", "HSE06 can open a false gap in a magnetic chalcogenide, pnictide or intermetallic compound of V, Cr, Fe, Co or Ni that is really a metal, or make a real gap far too wide: in one of our tests three times the measured one.", "Excitations within a partly filled d shell can absorb light far below this gap.", "The remaining notes are on the crystal's structure and ground state.", "r²SCAN can choose the wrong magnetic order, or give one to a crystal that really has none."], "structure": {"cell": {"a": 14.396, "b": 10.292, "c": 8.572, "beta": 114.04}, "sites": [["Ba", "8f", 0.0945, 0.1663, 0.025], ["Ba", "8f", 0.1435, 0.4279, 0.475], ["Cr", "8f", 0.1738, 0.1466, 0.7002], ["H", "8f", 0.0551, 0.399, 0.1266], ["H", "8f", 0.0825, 0.0476, 0.718], ["H", "8f", 0.1029, 0.151, 0.4809], ["H", "8f", 0.1024, 0.2788, 0.7216], ["H", "8f", 0.2375, 0.0088, 0.6866], ["H", "8f", 0.2368, 0.2548, 0.3259], ["H", "8f", 0.2459, 0.1447, 0.9166]], "relaxed_in": "r²SCAN", "starting_structure": "a guess, made by putting other elements into another crystal's structure, and relaxing or resizing it with learned potentials"}, "values": {"band_gap_eV": 4.21, "gap_type": "indirect, but nearly direct", "least_direct_gap_eV": 4.23}, "ground_state": {"method": "r²SCAN", "program": "dft", "energy_above_hull_meV_per_atom": 0, "band_gap_eV": 3.23, "magnetic_order": "antiferromagnetic"}, "run_times": {"this_property": ["HSE06 single point with band energies (80 atoms, 4 k-points, bands at 8 k-points, spin-polarised): 2.2 min on 32 vCPUs (Intel Xeon)."]}}